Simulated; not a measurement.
{"formula": "Ti3AlC2", "space_group": "P6_3/mmc", "property": "sound speeds, the Debye temperature, and rough estimates of the thermal conductivity", "method": {"name": "Christoffel's equation for sound, starting from the crystal as relaxed in r²SCAN", "program": "dft", "run_in": "r²SCAN", "by_quantity": ["Debye temperature, longitudinal speed of sound, transverse speed of sound: r²SCAN, from the elastic constants"], "in_general": "The elastic constants, from strained cells in the ground state's own method, give the speeds and the Debye temperature. Cahill's model gives the conductivity of a glass, and Slack's formula a rough one for the crystal, with no scattering calculated and the anharmonicity guessed from Poisson's ratio. In our test on 51 measured crystals, with r²SCAN's elastic constants, Slack's was typically off by a factor of 2.6, either way. The ground state's own program gives the stresses. Our own scripts fit the elastic constants to them, and apply the published formulas."}, "structure": {"cell": {"a": 3.069, "c": 18.631}, "sites": [["Ti", "2a", 0, 0, 0], ["Ti", "4f", "1/3", "2/3", 0.1271], ["Al", "2b", 0, 0, 0.25], ["C", "4f", "1/3", "2/3", 0.5694]], "relaxed_in": "r²SCAN", "starting_structure": "a calculated one from the Materials Project"}, "values": {"longitudinal_sound_speed_of_a_polycrystal_in_km/s": 9.11, "shear_sound_speed_of_a_polycrystal_in_km/s": 5.7, "Debye_mean_of_the_sound_speeds_in_km/s": 6.27, "highest_sound_speed_in_any_direction_in_km/s": 9.45, "lowest_sound_speed_in_any_direction_in_km/s": 5.5, "acoustic_impedance_of_a_polycrystal_in_MRayl": 38.7, "Debye_temperature_from_the_elastic_constants_in_K": 801, "least_lattice_thermal_conductivity_at_300_K_by_Cahill's_model_in_W/(m_K)": 1.48, "lattice_thermal_conductivity_at_300_K_by_Slack's_formula_in_W/(m_K)": null}, "notes_on_the_results": {"notes": ["Sound, from the elastic constants by the DFT code's r²SCAN: in a polycrystal 9.11 km/s lengthwise and 5.70 in shear, from a bulk modulus of 168 GPa, a shear modulus of 138 GPa and a density of 4.25 g/cm³. Its acoustic impedance is 38.7 MRayl.", "The three waves' speeds in km/s are 9.45, 5.94 and 5.50 along a; 8.66, 5.50 and 5.50 along c. Over all directions they range from 5.50 to 9.45.", "Debye temperature: 801 K, from a mean speed of 6.27 km/s, which is over the single crystal's directions and weights the slowest waves most.", "Cahill's model gives 1.48 W/(m K) at 300 K for the conductivity that its lattice would have as a glass, which is roughly the least that it could have.", "In r²SCAN it is a metal, whose electrons carry and scatter heat, so Slack's estimate is left out."]}, "run_times": {"this_calculation": ["r²SCAN relaxation in a fixed cell for the elastic constants, 4 runs (12 atoms, 1,936 k-points): from 29 s (4 steps) to 3.6 min (5 steps) on 16 vCPUs, summing to 7.3 min."]}}